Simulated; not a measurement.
{"formula": "Ca2Ni3RuSi4", "space_group": "P-4m2", "property": "Bader charges", "method": {"name": "r²SCAN, with Bader's analysis of the density", "program": "our DFT code", "known_error": "In our tests on over 100 crystals, our DFT code's and VASP's mean charges of an element differed by 0.01 e in the median, and by about 0.3 e at most, in perchlorates, where our DFT code's match a calculation with all the electrons."}, "notes": ["Sites are numbered by element in the order of the structure's list, and are given only where an element's atoms differ by 0.05 e or more.", "A Bader charge is not an oxidation state: in a salt it's usually smaller, and in an alloy it also counts how the atoms share the space.", "Our own script averages the atoms' charges, and gives any maximum of the density on a bond between two like atoms of a non-metal or metalloid to those atoms.", "Electrons between the atoms, as in an electride, count as an atom's unless the density has a maximum there."], "values": {"mean_charges_e": {"Ca": 1.38, "Ni": -0.71, "Ru": -1.2, "Si": 0.14}, "charges_of_unlike_sites_e": {"Ni1": -0.4, "Ni2": -0.87, "Si1": 0.11, "Si2": 0.12, "Si3": 0.18}, "mean_basin_volumes_Å3": {"Ca": 12.3, "Ni": 15.4, "Ru": 20.4, "Si": 15.4}}, "structure": {"cell": {"a": 3.951, "c": 9.795}, "sites": [["Ca", "2g", 0, 0.5, 0.2565], ["Ni", "1a", 0, 0, 0], ["Ni", "2g", 0, 0.5, 0.6256], ["Ru", "1b", 0.5, 0.5, 0], ["Si", "1c", 0.5, 0.5, 0.5], ["Si", "1d", 0, 0, 0.5], ["Si", "2g", 0, 0.5, 0.8701]], "relaxed_in": "r²SCAN", "starting_structure": "a calculated one from the Alexandria database"}, "ground_state": {"method": "r²SCAN", "program": "our DFT code", "energy_above_hull_meV_per_atom": 11, "magnetic_order": "none"}, "run_times": {"this_property": ["Our DFT code, r²SCAN single point with Bader charges (10 atoms, 588 k-points): 54 s on 4 vCPUs (AMD EPYC)."]}}